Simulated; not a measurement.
{"formula": "ErMoO4Cl", "space_group": "C2/m", "property": "point defect", "of": {"defect": "Tm on Er's site"}, "method": {"name": "r²SCAN supercell at one k-point, searched from several starting structures in PBEsol, corrected for its size, and set against HSE06's band edges, with the 4f electrons of Tm held in the core, as many as Tm³⁺ has", "program": "VASP 6.6.1, with our DFT code for the band edges and the permittivity, and pydefect 0.10.1 for the correction", "known_error": "This sort of defect wasn't checked systematically, but donors' levels deeper than 0.1 eV were 0.4 eV from measured ones on average, and anion vacancies' 0.6 eV; any level at which the 4f shell of Tm gains or loses an electron is missing, and so is any charge that needs one; formation energies were 0.5 eV off for Schottky and Frenkel pairs, nearly all in halides, and a like calculation of neutral oxygen vacancies was 0.8 eV off."}, "notes": ["Charges from +2 to −2 were calculated, in a supercell of 56 atoms whose images lie 9.9 Å apart. There, at one mean-value k-point, away from Γ, VASP relaxed 17 defect structures with PBEsol, and then, with r²SCAN, the best at each charge that the defect held. A relaxation stops, often at its first step in the second functional, once it is predicted to gain under 4 meV more in the first or 8 meV in the second, and that gain is counted. One that runs out of steps may have up to 50 meV left. The size correction (after Kumagai and Oba) uses a static permittivity of 8.2 to 10.2 by axis.", "Aligned by the mean electrostatic potential, HSE06's valence-band top lies 0.51 eV below r²SCAN's, and its conduction-band bottom 0.34 eV above r²SCAN's, whose gap is 2.91 eV with the supercell's settings. The 4f electrons of Er are held in the core, so any band edge, level or trapping that they would bring is left out. Unless it is said below, a deep level stays put while those edges move, so its depth changes by that edge's shift.", "The competing phases have Tm only as trivalent, so a real phase with another valence could raise the defect's least cost.", "The 4f electrons of Tm are held in the core, so any band edge, level or trapping that they would bring is left out.", "Cl₂ and O₂ are taken as no richer than at 1000 K and 1 bar, and all else is at 0 K.", "An electron that might trap itself beside it wasn't sought. Only the nearest neighbours are listed, so longer bonds may be left out. In such a compound of Mo, HSE06's gap may be too wide as well as too narrow, and the levels' depths err with it. The edges' error also passes into the formation energies of charged states, and of those with a shallow or localised carrier.", "The remaining notes are on the crystal's structure and ground state.", "Er is calculated as trivalent, with its 4f electrons held in the core, so their moment and levels are left out. Its PAW file is pslibrary's, regenerated with an added f projector that was set by agreement with VASP.", "The gap in r²SCAN is usually too narrow, but the 4f levels that are left out, above all Pr's and Tb's, can really lie inside a wide gap, and make the real one narrower still."], "caution": "Some of these results are doubtful; see the notes after them.", "values": {"host_band_gap_eV": 3.76, "stable_charges": [0], "transition_levels": [], "formation_energy_with_fermi_level_at_valence_band_top_eV": {"0": 0.0}, "formation_energy_with_fermi_level_in_mid_gap_eV": 0.0, "growth_for_these_energies": {"favours_the_defect": "most", "chemical_potentials_from_elements_at_0_K_eV": {"Tm": -7.5, "Er": -7.49}, "in_equilibrium_with": ["solid TmMoO₄Cl from the Materials Project"]}}, "structure": {"cell": {"a": 10.157, "b": 7.162, "c": 6.785, "beta": 107.41}, "sites": [["Er", "4i", 0.2229, 0, 0.1105], ["Mo", "4i", 0.3626, 0, 0.7314], ["O", "4i", 0.2954, 0, 0.4636], ["O", "4i", 0.4569, 0, 0.1989], ["O", "8j", 0.2006, 0.309, 0.1534], ["Cl", "4i", 0.0093, 0, 0.7645]], "relaxed_in": "r²SCAN", "starting_structure": "a calculated one from the Materials Project"}, "ground_state": {"method": "r²SCAN", "program": "our DFT code", "energy_above_hull_meV_per_atom": 0, "magnetic_order_without_4f_moments": "none"}, "notes_on_the_results": {"notes": ["At a charge of 0, it has 6 O at 2.24 to 2.56 Å and 2 Cl at 2.67 to 2.73 Å, where Er had 6 O at 2.25 to 2.55 Å and 2 Cl at 2.68 to 2.74 Å. At a charge of +1 the defect has the localised hole. It is shared by two Cl, which close from 3.26 to 2.71 Å and hold 45% of its orbital each.", "The following capture's numbers are only for information, and aren't settled, since the energy of one of its two charges isn't. At a charge of +1 the defect can capture an electron from the conduction-band bottom, which frees 2.83 eV. The atoms then move, by 5.1 amu^½ Å in mass-weighted distance, and give 1.27 eV to phonons, so the emission peaks at 1.56 eV. Of that relaxation, 0.31 eV is the correction for the cell's size, mostly for the ions' polarisation beyond it. The motion and its forces are only those within the cell. By the forces that set off that motion, the phonons' mean energy is 34 meV, and so the Huang–Rhys factor is 38. That makes the band 0.49 eV wide at half its height in the cold, and 0.64 eV at 300 K. The two states' parabolas cross 0.48 eV up, which is the classical barrier to capture without light. Any error in HSE06's gap passes into these energies.", "A hole traps itself beside it by 0.93 eV, and in the perfect crystal by 0.87 eV, so the defect hardly binds it, and the energy and levels at a charge of +1 aren't counted.", "These numbers aren't settled, and are only for information. With the Fermi level at the valence-band top, the formation energy came out at 1.65 eV at a charge of +2 and −0.93 eV at +1. A localised carrier's energy is from an orbital of the distorted cell without it, and moves with its band edge from r²SCAN to HSE06. Counted from the valence-band top, the runs put the level (+1/0) at 0.93 eV."]}, "run_times": {"this_property": ["Our DFT code, r²SCAN single point (14 atoms, 48 k-points): 9 s on 4 vCPUs (AMD EPYC).", "Our DFT code, HSE06 single point with band energies (14 atoms, 48 k-points, bands at 5 k-points): 2.3 min on 16 vCPUs (AMD EPYC).", "Our DFT code, r²SCAN single point with band energies (14 atoms, 84 k-points, bands at 4 k-points): 12 s on 4 vCPUs (AMD EPYC).", "Our DFT code, r²SCAN DFPT Γ-point phonons, permittivity and Born charges with their ground state (14 atoms, 48 k-points): 4.8 min on 16 vCPUs (AMD EPYC).", "pydefect, finite-size charge corrections, 20 runs: 2 to 5 s each on 4 vCPUs, summing to 57 s.", "Its runs, timed or not, include those on the perfect crystal, and any on an element, but not those behind its hull of competing phases."]}}